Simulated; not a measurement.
{"series": "Capture at the (-1/-2) level of interstitial Ru, in several hosts", "what_changes": "the host", "about": "These values are gathered from the members' own records, and the series may have further members that aren't given here. A pair of members is compared in the methods that have both. The methods disagree on it if two put it in opposite orders, each by more than any stated margin, and it's otherwise too close to tell if one is within that margin. Signs are counted likewise. A percentage is null where the mean size is within the margin. Agreement between methods doesn't show that they're right.", "quantities": [{"quantity": "the level above the valence band, in eV", "methods_and_checks": ["DFT, in supercells of 120 to 224 sites, with the screened hybrid HSE06, r²SCAN with 1/ε∞ of exact exchange (DD-r²SCAN), the middle-range hybrid HISS and plain r²SCAN. Each has its own band edges and its own curves, along the line between the two charges' minima. A small v is a vacancy. HSE06's levels passed their lab check, missing 55 measured ones, mostly in Si, Ge and GaN, by 0.13 eV on average (10% of the gap), while HISS's and r²SCAN's failed it. HSE06's differences within a host missed by 0.14 eV, nearly their own mean size, its only three in oxides were about 0.4 eV too shallow, and no gate oxide or silicon nitride was checked."], "members": [{"member": "Ru_i in 4H-SiC", "note": "Its own record has further notes.", "HSE06": 2.45, "DD-r²SCAN": 2.63, "HISS": 2.88, "r²SCAN": 2.09}, {"member": "Ru_i in monoclinic HfO₂", "note": "-1 is never the stable charge.", "HSE06": 4.75, "DD-r²SCAN": 5.34, "HISS": 5.63, "r²SCAN": 3.86}, {"member": "Ru_i in α-Al₂O₃", "note": "-1 is never the stable charge.", "HSE06": 6.44, "DD-r²SCAN": 7.67, "HISS": 7.28, "r²SCAN": 5.63}], "agreement": {"margin": 0.03, "all methods": {"on_each_member's_sign": {"agree": 3, "disagree": 0}, "on_each_pair's_order": {"agree": 3, "disagree": 0}}, "DD-r²SCAN against HSE06": {"on_each_member's_sign": {"agree": 3, "disagree": 0}, "on_each_pair's_order": {"agree": 3, "disagree": 0}, "mean_difference": 0.667, "mean_absolute_difference_as_percent_of_the_mean_size": 14.7, "mean_absolute_difference_in_changes_between_members_as_percent_of_their_mean_size": 26.3}, "HISS against HSE06": {"on_each_member's_sign": {"agree": 3, "disagree": 0}, "on_each_pair's_order": {"agree": 3, "disagree": 0}, "mean_difference": 0.717, "mean_absolute_difference_as_percent_of_the_mean_size": 15.8, "mean_absolute_difference_in_changes_between_members_as_percent_of_their_mean_size": 11.3}, "r²SCAN against HSE06": {"on_each_member's_sign": {"agree": 3, "disagree": 0}, "on_each_pair's_order": {"agree": 3, "disagree": 0}, "mean_difference": -0.687, "mean_absolute_difference_as_percent_of_the_mean_size": 15.1, "mean_absolute_difference_in_changes_between_members_as_percent_of_their_mean_size": 13.3}}}, {"quantity": "the mean of the two charges' relaxation energies, in eV", "methods_and_checks": ["DFT, in supercells of 120 to 224 sites, with the screened hybrid HSE06, r²SCAN with 1/ε∞ of exact exchange (DD-r²SCAN), the middle-range hybrid HISS and plain r²SCAN. Each has its own band edges and its own curves, along the line between the two charges' minima. A small v is a vacancy. These missed their lab check: 20 in HSE06, mostly in GaN, were too large by 0.17 eV on average (53% of their mean), as an offset and not a factor, though changes within a host were good to 28%."], "members": [{"member": "Ru_i in 4H-SiC", "note": "Its own record has further notes.", "HSE06": 0.55, "DD-r²SCAN": 0.56, "HISS": 0.6, "r²SCAN": 0.52}, {"member": "Ru_i in monoclinic HfO₂", "note": "-1 is never the stable charge.", "HSE06": 0.96, "DD-r²SCAN": 0.99, "HISS": 1.0, "r²SCAN": 0.92}, {"member": "Ru_i in α-Al₂O₃", "note": "-1 is never the stable charge.", "HSE06": 1.7, "DD-r²SCAN": 1.87, "HISS": 1.87, "r²SCAN": 1.64}], "agreement": {"margin": 0.03, "all methods": {"on_each_member's_sign": {"agree": 3, "disagree": 0}, "on_each_pair's_order": {"agree": 3, "disagree": 0}}, "DD-r²SCAN against HSE06": {"on_each_member's_sign": {"agree": 3, "disagree": 0}, "on_each_pair's_order": {"agree": 3, "disagree": 0}, "mean_difference": 0.07, "mean_absolute_difference_as_percent_of_the_mean_size": 6.5, "mean_absolute_difference_in_changes_between_members_as_percent_of_their_mean_size": 13.9}, "HISS against HSE06": {"on_each_member's_sign": {"agree": 3, "disagree": 0}, "on_each_pair's_order": {"agree": 3, "disagree": 0}, "mean_difference": 0.0867, "mean_absolute_difference_as_percent_of_the_mean_size": 8.1, "mean_absolute_difference_in_changes_between_members_as_percent_of_their_mean_size": 11.3}, "r²SCAN against HSE06": {"on_each_member's_sign": {"agree": 3, "disagree": 0}, "on_each_pair's_order": {"agree": 3, "disagree": 0}, "mean_difference": -0.0433, "mean_absolute_difference_as_percent_of_the_mean_size": 4.0, "mean_absolute_difference_in_changes_between_members_as_percent_of_their_mean_size": 2.6}}}, {"quantity": "the classical barrier to capturing an electron, in eV, where the level is in the gap and the curves give one under 2.5", "methods_and_checks": ["DFT, in supercells of 120 to 224 sites, with the screened hybrid HSE06, r²SCAN with 1/ε∞ of exact exchange (DD-r²SCAN), the middle-range hybrid HISS and plain r²SCAN. Each has its own band edges and its own curves, along the line between the two charges' minima. A small v is a vacancy. These missed their lab check: half of 16 in HSE06 were 0.12 to 2.3 eV where the measured activation energy is under 0.09, so a high one doesn't show that the real capture is slow."], "members": [{"member": "Ru_i in 4H-SiC", "note": "Its own record has further notes.", "HSE06": 0.01, "DD-r²SCAN": 0.08, "HISS": 0.03, "r²SCAN": 0.0}, {"member": "Ru_i in monoclinic HfO₂", "note": "-1 is never the stable charge.", "HSE06": 0.0, "DD-r²SCAN": 0.02, "HISS": 0.0, "r²SCAN": 0.01}, {"member": "Ru_i in α-Al₂O₃", "note": "-1 is never the stable charge.", "HSE06": 0.0, "DD-r²SCAN": 0.07, "HISS": 0.01, "r²SCAN": 0.01}], "agreement": {"margin": 0.03, "all methods": {"on_each_member's_sign": {"agree": 0, "disagree": 0, "too_close_to_tell": 3}, "on_each_pair's_order": {"agree": 0, "disagree": 0, "too_close_to_tell": 3}}, "DD-r²SCAN against HSE06": {"on_each_member's_sign": {"agree": 0, "disagree": 0, "too_close_to_tell": 3}, "on_each_pair's_order": {"agree": 0, "disagree": 0, "too_close_to_tell": 3}, "mean_difference": 0.0533, "mean_absolute_difference_as_percent_of_the_mean_size": null, "mean_absolute_difference_in_changes_between_members_as_percent_of_their_mean_size": null}, "HISS against HSE06": {"on_each_member's_sign": {"agree": 0, "disagree": 0, "too_close_to_tell": 3}, "on_each_pair's_order": {"agree": 0, "disagree": 0, "too_close_to_tell": 3}, "mean_difference": 0.01, "mean_absolute_difference_as_percent_of_the_mean_size": null, "mean_absolute_difference_in_changes_between_members_as_percent_of_their_mean_size": null}, "r²SCAN against HSE06": {"on_each_member's_sign": {"agree": 0, "disagree": 0, "too_close_to_tell": 3}, "on_each_pair's_order": {"agree": 0, "disagree": 0, "too_close_to_tell": 3}, "mean_difference": 0.00333, "mean_absolute_difference_as_percent_of_the_mean_size": null, "mean_absolute_difference_in_changes_between_members_as_percent_of_their_mean_size": null}}}]}